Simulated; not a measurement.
{"formula": "Tl2MnSnTe4", "space_group": "I-42m", "property": "effective masses", "method": {"name": "r²SCAN+rVV10 without spin–orbit coupling or phonons, as the bare bands' conductivity masses, averaged over each edge's carriers at 300 K", "program": "The DFT code and BoltzTraP2 26.3.1", "known_error": "We have no test on magnets, whose masses depend strongly on the functional."}, "notes": ["A carrier's mass is the harmonic mean over directions.", "The distance to the next band is the least at one k-point, among the states within 0.1 eV of the edge.", "Spin–orbit coupling on its heavy atoms can change the masses markedly.", "The moments are held in their order, which a real crystal may have lost at 300 K. Another order, even of nearly the same energy, can halve or double a heavy mass.", "The remaining notes are on the crystal's structure and ground state.", "Without a U, the gap in r²SCAN+rVV10 of a compound with moments on an open d shell can be several times too narrow.", "With spin–orbit coupling a gap in r²SCAN+rVV10 is usually too narrow, so it needn't be nearer the real one than the gap without.", "r²SCAN+rVV10 can choose the wrong magnetic order, or give one to a crystal that really has none."], "values": {"electron_mass_mₑ": 0.3, "electron_masses_by_direction_mₑ": {"in the ab plane": 0.29, "along c": 0.34}, "electron_density_of_states_mass_mₑ": 0.65, "effective_density_of_conduction_states_at_300_K_per_cm3": 1.3e+19, "distance_to_the_next_conduction_band_of_its_spin_eV": 0.14, "hole_mass_mₑ": 0.54, "hole_masses_by_direction_mₑ": {"in the ab plane": 0.39, "along c": 2.0}, "hole_density_of_states_mass_mₑ": 0.65, "effective_density_of_valence_states_at_300_K_per_cm3": 1.3e+19, "distance_to_the_next_valence_band_of_its_spin_eV": 0.4}, "structure": {"cell": {"a": 8.52, "c": 7.067}, "sites": [["Tl", "4c", 0, 0.5, 0], ["Mn", "2a", 0, 0, 0], ["Sn", "2b", 0, 0, 0.5], ["Te", "8i", 0.1774, 0.1774, 0.2491]], "relaxed_in": "r²SCAN+rVV10", "starting_structure": "a measured one from the Crystallography Open Database"}, "ground_state": {"method": "r²SCAN+rVV10", "program": "dft", "energy_above_hull_meV_per_atom": 0, "magnetic_order": "antiferromagnetic"}, "notes_on_the_results": {"notes": ["The magnetic cell is twice as large as the crystal's primitive cell. That folds the bands, so the next band can be the same one, brought from another wavevector."]}, "run_times": {"this_property": ["r²SCAN+rVV10 single point with band energies, 6 runs (16 atoms, 72 k-points, spin-polarised): from 31 s (bands at 18 k-points) to 3.0 min (bands at 320 k-points) on 16 vCPUs (AMD EPYC), summing to 11 min.", "BoltzTraP2, band interpolation and Boltzmann transport (16 atoms, 8 bands, 425 irreducible k-points): 9 s on 4 vCPUs (AMD EPYC).", "Together these used 2.8 vCPU-hours."]}}